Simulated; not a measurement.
{"formula": "KBiO3", "space_group": "Pn-3", "property": "refractive index and optical absorption", "method": {"name": "r²SCAN by independent particles, moved to HSE06's gap, without excitons, local fields, phonons or spin–orbit coupling", "program": "dft", "known_error": "In our tests on 54 crystals with direct gaps over 1.2 eV, it missed the refractive index measured below the gap by 3% on average, while Abbe numbers were about a quarter too high, and absorption near the edge was often only half the measured."}, "notes": ["If p, d or f levels of Bi form a band edge, spin–orbit coupling mixes them, which can brighten a weak or forbidden transition, though not one that parity forbids.", "The onsets share the error of HSE06's gap. In our tests on 150 semiconductors to which it gave 1 to 4 eV, HSE06 missed the measured gap by 0.3 eV on average, and was up to about 1 eV too narrow in ionic ones.", "The remaining notes are on the crystal's structure and ground state.", "A real form can lie above another if it is made at high pressure or temperature. DFT can also misrank two forms, as r²SCAN puts rutile above anatase, and hcp Co above bcc.", "The gap in r²SCAN is typically 20 to 30% too narrow, by our tests."], "caution": "Some of these results are doubtful; see the notes after them.", "values": {"refractive_index_at_long_wavelengths": 2.0, "electronic_permittivity": 3.99, "refractive_index_at_589_nm": 2.13, "abbe_number": null, "onset_of_direct_absorption_at_1_per_μm_eV": 2.64, "onset_above_band_gap_eV": 0.56, "onset_of_direct_absorption_at_10_per_μm_eV": 3.15, "direct_absorption_at_589_nm_per_μm": 0, "efficiency_of_an_ideal_solar_cell_0.5_μm_thick_by_direct_absorption_percent": 10.1}, "structure": {"origin_choice": 2, "cell": {"a": 10.038}, "sites": [["K", "4b", 0, 0, 0], ["K", "8e", 0.4058, 0.4058, 0.4058], ["Bi", "12g", 0.09, 0.75, 0.25], ["O", "12f", 0.6103, 0.25, 0.25], ["O", "24h", 0.0375, 0.086, 0.747]], "relaxed_in": "r²SCAN", "starting_structure": "a calculated one from the Materials Project"}, "ground_state": {"method": "r²SCAN", "program": "dft", "energy_above_hull_meV_per_atom": 6, "magnetic_order": "none"}, "notes_on_the_results": {"notes": ["Every transition is moved up by 0.95 eV, which makes the least direct gap 2.12 eV, as in HSE06. The band gap in HSE06 is 2.08 eV, and without phonons nothing is absorbed between the two.", "The transition across r²SCAN's least direct gap, at Γ, is forbidden or nearly so: its Kane energy 2|p|²/m is under 0.01 eV. The first transition at that point whose mean Kane energy is 1 eV or more lies 0.69 eV higher.", "Direct absorption that is under 1 per μm, but can still matter in a thick piece, begins at the least direct gap of 2.12 eV.", "Up to 9 eV, the mean ε₂, smoothed by 0.1 eV, has peaks of 2.9 at 4.8 eV and 3.4 at 5.8 eV.", "The index rises by 0.1409 from 656 to 486 nm, for an Abbe number of 8.0, which doesn't count, since the crystal absorbs at or near those wavelengths.", "Sunlight (AM1.5G) offers 12.9 mA/cm² above the band gap of 2.08 eV, of which a film 500 nm thick on a mirror, with no reflection at its front, absorbs 6.3. With only the radiative loss of a perfect absorber with that gap, a film's efficiency would be 10.1%.", "The remaining notes are on the crystal's structure and ground state.", "The crystal lies 6 meV per atom above another structure of this formula, one built by analogy with a form of KSbO₃, in space group R-3."]}, "run_times": {"this_property": ["HSE06 single point (60 atoms, 2×2×2 k-mesh): 31 s on 32 vCPUs (AMD EPYC).", "r²SCAN single point with independent-particle optics (60 atoms, 3×3×3 k-mesh, 455 bands, k·p interpolation between the k-points): 43 s on 16 vCPUs (AMD EPYC).", "r²SCAN single point with independent-particle optics (60 atoms, 3×3×3 k-mesh, 1 k-point for the optics, 79 empty bands): 26 s on 16 vCPUs (Intel Xeon).", "Together these used 35 vCPU-minutes."]}}